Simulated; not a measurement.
{"formula": "C25H32N2O7", "space_group": "P1", "property": "band gap under pressure", "method": {"name": "r²SCAN+rVV10, from cells of slightly less and more volume with the shape and atoms relaxed, at 0 K", "program": "dft", "known_error": "In our tests of r²SCAN on nine mostly stiff crystals without moments, the gap's dE/d ln V was on average 1.0 eV from the measured one and its dE/dP 7 meV per GPa, though a soft crystal's error per GPa can be many times that."}, "notes": ["Its molecules, chains or layers are only weakly bound to one another, so the modulus, and any slope per GPa, is rough.", "The remaining notes are on the crystal's structure and ground state.", "In a crystal of molecules, the gap in r²SCAN+rVV10 was typically 35 to 45% narrower than by G₀W₀ in our tests."], "caution": "Some of these results are doubtful; see the notes after them.", "values": {"gap_slope_with_pressure_meV_per_GPa": -98.4, "gap_slope_with_log_volume_eV": 0.83, "least_direct_gap_slope_with_log_volume_eV": 0.97, "hydrostatic_bulk_modulus_GPa": 8.4}, "structure": {"cell": {"a": 5.951, "b": 9.437, "c": 10.914, "alpha": 88.23, "beta": 74.24, "gamma": 77.4}, "sites": [["C", "1a", 0, 0, 0], ["C", "1a", 0.0095, 0.0626, 0.8684], ["C", "1a", 0.0316, 0.1254, 0.1894], ["C", "1a", 0.0454, 0.2751, 0.3649], ["C", "1a", 0.104, 0.6239, 0.9582], ["C", "1a", 0.2088, 0.4708, 0.9966], ["C", "1a", 0.233, 0.4178, 0.6711], ["C", "1a", 0.2613, 0.7946, 0.5684], ["C", "1a", 0.3002, 0.4757, 0.7803], ["C", "1a", 0.3166, 0.2508, 0.3282], ["C", "1a", 0.3044, 0.7428, 0.4446], ["C", "1a", 0.4313, 0.8542, 0.6023], ["C", "1a", 0.5164, 0.7505, 0.3529], ["C", "1a", 0.5586, 0.4922, 0.7436], ["C", "1a", 0.5555, 0.6925, 0.2206], ["C", "1a", 0.6017, 0.0743, 0.9756], ["C", "1a", 0.6411, 0.8638, 0.5109], ["C", "1a", 0.6838, 0.813, 0.3864], ["C", "1a", 0.7363, 0.8224, 0.9778], ["C", "1a", 0.7521, 0.9574, 0.04], ["C", "1a", 0.7736, 0.174, 0.9156], ["C", "1a", 0.8131, 0.2445, 0.0295], ["C", "1a", 0.8342, 0.6733, 0.0175], ["C", "1a", 0.9277, 0.4337, 0.3991], ["C", "1a", 0.952, 0.176, 0.4697], ["H", "1a", 0.0415, 0.0629, 0.4464], ["H", "1a", 0.0432, 0.4169, 0.6997], ["H", "1a", 0.0831, 0.4305, 0.0744], ["H", "1a", 0.1639, 0.1109, 0.832], ["H", "1a", 0.1525, 0.9198, 0.012], ["H", "1a", 0.0987, 0.7843, 0.6396], ["H", "1a", 0.1969, 0.7027, 0.9828], ["H", "1a", 0.1727, 0.6949, 0.4187], ["H", "1a", 0.2707, 0.4863, 0.589], ["H", "1a", 0.3376, 0.3074, 0.6452], ["H", "1a", 0.3757, 0.4673, 0.0216], ["H", "1a", 0.3713, 0.2829, 0.4091], ["H", "1a", 0.3803, 0.3176, 0.2483], ["H", "1a", 0.4009, 0.1366, 0.3047], ["H", "1a", 0.4046, 0.8893, 0.6997], ["H", "1a", 0.4315, 0.1335, 0.0363], ["H", "1a", 0.4402, 0.7684, 0.1729], ["H", "1a", 0.5048, 0.5871, 0.2232], ["H", "1a", 0.5794, 0.5784, 0.6753], ["H", "1a", 0.6116, 0.5207, 0.8262], ["H", "1a", 0.6768, 0.391, 0.6992], ["H", "1a", 0.6868, 0.955, 0.1434], ["H", "1a", 0.7086, 0.2521, 0.8515], ["H", "1a", 0.7469, 0.5942, 0.9886], ["H", "1a", 0.7744, 0.9094, 0.537], ["H", "1a", 0.7332, 0.4504, 0.4217], ["H", "1a", 0.7593, 0.1875, 0.4868], ["H", "1a", 0.8489, 0.8198, 0.3159], ["H", "1a", 0.9864, 0.2074, 0.5574], ["H", "1a", 0.9738, 0.4677, 0.482], ["H", "1a", 1.0019, 0.9837, 0.7996], ["H", "1a", 0.9857, 0.5023, 0.3196], ["O", "1a", 0.1402, 0.012, 0.2207], ["O", "1a", 0.1439, 0.613, 0.8243], ["O", "1a", 0.251, 0.3829, 0.885], ["O", "1a", 0.5514, 0.9953, 0.8777], ["O", "1a", 0.7239, 0.3657, 0.0747], ["O", "1a", 0.7998, 0.6761, 0.1511], ["O", "1a", 0.9669, 0.2531, 0.2498], ["N", "1a", 0.6257, 0.8448, 0.8914], ["N", "1a", 0.9646, 0.1336, 0.0759]], "relaxed_in": "r²SCAN+rVV10", "starting_structure": "a measured one from the Crystallography Open Database"}, "ground_state": {"method": "r²SCAN+rVV10", "program": "dft", "energy_above_hull_meV_per_atom": 208, "band_gap_eV": 4.18, "magnetic_order": "none"}, "notes_on_the_results": {"notes": ["With 2% less and more volume (steps of 0.02 in ln V), and the shape and atoms relaxed, the pressure changes by +0.18 and −0.16 GPa, which is a bulk modulus of 8.4 GPa. Each 1% of volume changes a by 0.41%, b by 0.25% and c by 0.40%, and the angles too.", "The r²SCAN+rVV10 gap changes by −16 meV when squeezed and by +17 meV when stretched, so dE/d ln V is 0.83 eV and dE/dP is −98.4 meV per GPa.", "The least direct gap changes by −19 meV when squeezed and by +20 meV when stretched, so its dE/d ln V is 0.97 eV and its dE/dP is −115.1 meV per GPa.", "A slope of under 1 eV in the volume is within the method's error, so even its sign is unsure.", "The remaining notes are on the crystal's structure and ground state.", "Its volume ends 6% smaller than in the measured structure from which it began. The calculation leaves out thermal and zero-point expansion."]}, "run_times": {"this_property": ["r²SCAN+rVV10 relaxation in a fixed cell, 11 runs (66 atoms, 72 k-points): from 41 s (1 step) to 6.2 min (10 steps) on 16 vCPUs, summing to 39 min.", "r²SCAN+rVV10 single point with band energies, 3 runs (66 atoms): from 41 s (20 k-points, bands at 38 k-points) to 44 s (16 k-points, bands at 37 k-points) on 16 vCPUs (Intel Xeon), summing to 2.1 min.", "Together these used 11 vCPU-hours."]}}